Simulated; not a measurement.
{"formula": "Cs2AgHgBr5", "space_group": "Cmc2_1", "property": "orbital make-up of the electronic states", "method": {"name": "r²SCAN+rVV10, with Löwdin's projections of the states", "program": "our DFT code", "known_error": "In our tests on 61 crystals, our DFT code and VASP agreed within 0.05 eV on a centre and 1 point on a share nine times in ten, but another choice of orbitals often changes a share by 10 to 60% of itself, and typically moves a centre by 0.1 eV, or by 0.3 for an early metal's d and 0.7 for a metal's p."}, "notes": ["Our DFT code projects the states on free atoms' orbitals, made orthogonal by Löwdin's method, and our own script averages over energy, so counts and shares are approximate.", "A shell's centre is the mean energy of the middle 80% of its filled states, over all its element's atoms, and its marks are the means around their 10% and 90% points. Its count includes its share of the bonds, so a formally empty shell has one too.", "Energies are from the valence-band top, and states are counted down to −12 eV, or −17 for Cs 5p, Hg 5d and Br 4p. A shell may have gaps between its marks, so its centre is a mean and needn't be a level. Weight in a distant band can pull a mark far out, and the centre too.", "The shares of the highest filled and the lowest empty state are means over any states that are degenerate with them. Those within 0.3 eV can differ, since a flatter band nearby can outweigh that state.", "The empty d shell of Cs isn't projected on, so the other atoms' shares take in part of that weight.", "These states are calculated without spin–orbit coupling, which would split Br 4p, Cs 5p and Hg 5d.", "The remaining notes are on the crystal's structure and ground state.", "r²SCAN+rVV10 puts Cu's and Ag's filled d levels too high, so such a compound's gap is typically 1 to 2 eV too narrow, and can close."], "caution": "Some of these results are doubtful; see the notes after them.", "structure": {"cell": {"a": 4.55, "b": 20.421, "c": 13.927}, "sites": [["Cs", "4a", 0, 0.1178, 0], ["Cs", "4a", 0, 0.1318, 0.392], ["Ag", "4a", 0, 0.4365, 0.2683], ["Hg", "4a", 0, 0.2098, 0.6802], ["Br", "4a", 0, 0.077, 0.6643], ["Br", "4a", 0, 0.2884, 0.0495], ["Br", "4a", 0, 0.3043, 0.3246], ["Br", "4a", 0, 0.3385, 0.6953], ["Br", "4a", 0, 0.496, 0.9261]], "relaxed_in": "r²SCAN+rVV10", "starting_structure": "a calculated one from the Alexandria database"}, "values": {"filled_shells": {"Cs 5p": {"electrons_per_atom": 6.0, "centre_eV": -6.96, "lower_mark_eV": -7.1, "upper_mark_eV": -6.6}, "Ag 4d": {"electrons_per_atom": 9.9, "centre_eV": -1.92, "lower_mark_eV": -3.1, "upper_mark_eV": -0.4}, "Hg 5d": {"electrons_per_atom": 10.0, "centre_eV": -5.83, "lower_mark_eV": -6.2, "upper_mark_eV": -4.9}, "Br 4p": {"electrons_per_atom": 5.6, "centre_eV": -1.65, "lower_mark_eV": -3.5, "upper_mark_eV": -0.5}}, "shares_within_0.3_eV_of_the_valence_band_top_percent": {"Br 4p": 61, "Ag 4d": 36, "the rest": 2}, "shares_within_0.3_eV_of_the_conduction_band_bottom_percent": {"Br 4p": 34, "Hg 5d": 1, "the rest": 65}, "shares_of_the_highest_filled_state_percent": {"Br 4p": 62, "Ag 4d": 37, "the rest": 1}, "shares_of_the_lowest_empty_state_percent": {"Br 4p": 30, "Hg 5d": 1, "Ag 4d": 1, "the rest": 69}}, "ground_state": {"method": "r²SCAN+rVV10", "program": "our DFT code", "energy_above_hull_meV_per_atom": 33, "magnetic_order": "none"}, "notes_on_the_results": {"notes": ["The highest energy at which Cs 5p holds most of the states is −6.69 eV, and the next band begins 0.45 eV above that.", "The rest of the states lies in shells that aren't named, such as most elements' outer s, or in no orbital, as between the atoms. At the conduction-band bottom it is so large that the named shells are a poor description. Most metals' empty p shells aren't projected on, so their neighbours' counts and shares take in part of that weight."]}, "run_times": {"this_property": ["Our DFT code, r²SCAN+rVV10 single point with density of states (18 atoms, 108 k-points, 676-point k-mesh for the density of states): 3.8 min on 16 vCPUs (Intel Xeon)."]}}